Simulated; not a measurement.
{"formula": "ZrTe4Cl6", "space_group": "P-1", "property": "orbital make-up of the electronic states", "method": {"name": "r²SCAN+rVV10, with Löwdin's projections of the states", "program": "our DFT code", "known_error": "In our tests on 61 crystals, our DFT code and VASP agreed within 0.05 eV on a centre and 1 point on a share nine times in ten, but another choice of orbitals often changes a share by 10 to 60% of itself, and typically moves a centre by 0.1 eV, or by 0.3 for an early metal's d and 0.7 for a metal's p."}, "notes": ["Our DFT code projects the states on free atoms' orbitals, made orthogonal by Löwdin's method, and our own script averages over energy, so counts and shares are approximate.", "A shell's centre is the mean energy of the middle 80% of its filled states, over all its element's atoms, and its marks are the means around their 10% and 90% points. Its count includes its share of the bonds, so a formally empty shell has one too.", "Energies are from the valence-band top, and states are counted down to −17 eV. A shell may have gaps between its marks, so its centre is a mean and needn't be a level. Weight in a distant band can pull a mark far out, and the centre too.", "The shares of the highest filled and the lowest empty state are means over any states that are degenerate with them. Those within 0.3 eV can differ, since a flatter band nearby can outweigh that state.", "The rest of the states lies in shells that aren't named, such as most elements' outer s, or in no orbital, as between the atoms. Most metals' empty p shells aren't projected on, so their neighbours' counts and shares take in part of that weight.", "These states are calculated without spin–orbit coupling, which would split Te 5p."], "caution": "The crystal's structure or ground state is in some doubt; see the notes after the results.", "values": {"filled_shells": {"Zr 4d": {"electrons_per_atom": 2.4, "centre_eV": null, "lower_mark_eV": null, "upper_mark_eV": -2.0}, "Te 5s": {"electrons_per_atom": 1.9, "centre_eV": -10.56, "lower_mark_eV": -13.2, "upper_mark_eV": -5.8}, "Te 5p": {"electrons_per_atom": 3.7, "centre_eV": -2.33, "lower_mark_eV": null, "upper_mark_eV": -0.3}, "Cl 3p": {"electrons_per_atom": 5.5, "centre_eV": -2.23, "lower_mark_eV": -3.6, "upper_mark_eV": -1.1}}, "shares_within_0.3_eV_of_the_valence_band_top_percent": {"Te 5p": 79, "Cl 3p": 18, "Zr 4d": 1, "the rest": 2}, "shares_within_0.3_eV_of_the_conduction_band_bottom_percent": {"Te 5p": 93, "Cl 3p": 5, "the rest": 1}, "shares_of_the_highest_filled_state_percent": {"Te 5p": 85, "Cl 3p": 13, "the rest": 2}, "shares_of_the_lowest_empty_state_percent": {"Te 5p": 93, "Cl 3p": 4, "Zr 4d": 1, "the rest": 2}}, "structure": {"cell": {"a": 6.741, "b": 7.246, "c": 7.792, "alpha": 81.72, "beta": 75.76, "gamma": 73.26}, "sites": [["Zr", "1a", 0, 0, 0], ["Te", "2i", 0.3044, 0.4128, 0.4161], ["Te", "2i", 0.4879, 0.31, 0.6995], ["Cl", "2i", 0.2042, 0.0319, 0.6886], ["Cl", "2i", 0.2383, 0.1309, 0.1101], ["Cl", "2i", 0.227, 0.6663, 0.0388]], "relaxed_in": "r²SCAN+rVV10", "starting_structure": "a calculated one from the Open Quantum Materials Database"}, "ground_state": {"method": "r²SCAN+rVV10", "program": "our DFT code", "energy_above_hull_meV_per_atom": 8, "magnetic_order": "none"}, "notes_on_the_results": {"notes": ["Part of Zr 4d lies far down, among the s bands, which pull its lower mark down to −12.8 eV, and can pull its centre too, which comes out at −3.92 eV, so neither is given as a value.", "Part of Te 5p lies far down, among the s bands, which pull its lower mark down to −6.4 eV, so that isn't given as a value.", "The remaining notes are on the crystal's structure and ground state.", "In our tests on crystals of molecules, so narrow a gap in r²SCAN+rVV10 was typically 25 to 40% narrower than HSE06's."]}, "run_times": {"this_property": ["Our DFT code, r²SCAN+rVV10 single point with density of states (11 atoms, 100 k-points, 576-point k-mesh for the density of states): 60 s on 16 vCPUs (Intel Xeon)."]}}